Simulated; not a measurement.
{"formula": "ScRhSb", "space_group": "Pnma", "property": "relaxed structure and formation energy", "method": {"name": "r²SCAN", "program": "dft", "known_error": "On compounds other than oxides and halides in our tests, it missed measured formation enthalpies by 0.06 eV per atom and volumes by 1.6% on average. Its competing phases and elements may have used any of our builds. Put on one zero, their energies agreed within 0.13 meV per atom in nine of ten, but about one magnetic run in fifty ended in another state."}, "notes": ["A learned potential took the relaxation's first steps, and DFT finished it. No distortion of lower symmetry was looked for, except any that an order of spins or orbitals brings, so the crystal may be unstable against one.", "The values with spin–orbit coupling rest on a further run, with no atom moved. All the others leave it out.", "The hull is built from a list of measured and predicted phases of these elements, in the same method. Most of those were relaxed by a learned potential and then loosely by DFT, which in a few left the potential's cell as it was.", "In our tests the cohesive energies of 22 transition metals missed by 0.4 eV per atom on average, and a compound carries its elements' errors in proportion.", "The states at the Fermi level are averaged over about 0.1 eV.", "The formation energy is relative to hcp Sc (ferromagnetic in r²SCAN, unlike the real metal; the moments lower that metal by about 40 meV per Sc atom), fcc Rh and rhombohedral Sb."], "caution": "Some of these results are doubtful; see the notes after them.", "values": {"formation_energy_eV_per_atom": -0.989, "energy_above_hull_meV_per_atom": 61, "cohesive_energy_eV_per_atom": 4.99, "band_gap_eV": 0.0, "states_at_fermi_level_per_eV_per_atom": 0.43, "unenhanced_sommerfeld_coefficient_mJ_per_K2_per_mol_of_atoms": 1.01, "density_g_per_cm3": 7.77, "volume_Å3_per_atom": 19.21, "magnetic_order": "none", "formation_energy_with_spin_orbit_eV_per_atom": -0.985, "band_gap_with_spin_orbit_eV": 0.0, "states_at_fermi_level_with_spin_orbit_per_eV_per_atom": 0.42, "dimensions_of_bonding": 3, "is_polar": false, "nearest_neighbours_Å": {"Rh–Sb": 2.59, "Sc–Rh": 3.02}, "neighbours": {"Sc": "6 Rh at 3.02 to 3.21 Å, 6 Sb at 3.05 to 3.29 Å and 2 Sc at 3.45 Å", "Rh": "4 Sb (3 at 2.59 and 1 at 2.71 Å) and 6 Sc at 3.02 to 3.21 Å", "Sb": "4 Rh (3 at 2.59 and 1 at 2.71 Å) and 6 Sc at 3.05 to 3.29 Å"}, "shortest_distances_of_other_pairs_Å": {"Rh–Rh": 3.62, "Sb–Sb": 3.87}, "lowest_mixture_of_other_formulas": [{"formula": "ScRh2Sb", "space_group": "I4/mmm", "share_of_atoms": 0.667, "formation_energy_eV_per_atom": -0.865, "structure_is_from": "OQMD"}, {"formula": "ScSb", "space_group": "Fm-3m", "share_of_atoms": 0.333, "formation_energy_eV_per_atom": -1.121, "structure_is_from": "the Materials Project"}], "energy_above_that_mixture_meV_per_atom": -39}, "structure": {"cell": {"a": 6.776, "b": 4.417, "c": 7.7}, "sites": [["Sc", "4c", 0.0042, 0.25, 0.2069], ["Rh", "4c", 0.3093, 0.25, 0.9189], ["Sb", "4c", 0.2085, 0.25, 0.5939]], "relaxed_in": "r²SCAN", "before_relaxation": {"source": "a guess, made by putting other elements into a known structure and scaling its cell", "space_group": "Pnma", "cell": {"a": 7.127, "b": 4.397, "c": 7.43}, "sites": [["Sc", "4c", 0.0173, 0.25, 0.197], ["Rh", "4c", 0.3063, 0.25, 0.9139], ["Sb", "4c", 0.1839, 0.25, 0.5883]]}}, "notes_on_the_results": {"notes": ["The crystal lies 61 meV per atom above another structure of this formula, one from OQMD in space group F-43m. That structure has a formation energy of −1.050 eV per atom and 20.7 Å³ per atom, and is listed with 3 atoms in its primitive cell. On its own mesh of k-points, that structure's gap is zero in r²SCAN.", "No lower state came from starting with parallel or opposed spins."]}, "run_times": {"relaxation_and_ground_state": ["The learned potential PET-MAD, first guess at the structure, which DFT may not use (12 atoms): 14 s on 4 vCPUs (AMD EPYC).", "r²SCAN single point, 8 runs (12 atoms): from 17 s (144 k-points, light settings) to 50 s (144 k-points, spin-polarised, light settings) on 4 vCPUs (Intel Xeon), summing to 4.3 min.", "r²SCAN single point, 4 runs: from 6 s (12 atoms, 144 k-points, spin-polarised, light settings) to 22 s (24 atoms, 80 k-points, spin-polarised, light settings) on 16 vCPUs (AMD EPYC), summing to 59 s.", "r²SCAN relaxation, 2 runs (12 atoms): 14 s (168 k-points, 8 steps) and 17 s (400 k-points, 5 steps) on 16 vCPUs (AMD EPYC).", "r²SCAN single point with band energies (12 atoms, 210 k-points, bands at 184 k-points): 11 s on 16 vCPUs (AMD EPYC).", "r²SCAN single point with density of states (12 atoms, 108 k-points, 864-point k-mesh for the density of states): 17 s on 16 vCPUs (AMD EPYC).", "r²SCAN+SOC single point with density of states (12 atoms, 108 k-points, 864-point k-mesh for the density of states): 36 s on 16 vCPUs (AMD EPYC).", "Together these used 59 vCPU-minutes."]}}